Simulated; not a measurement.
{"formula": "YCo2B6", "space_group": "Immm", "property": "relaxed structure and formation energy", "method": {"name": "r²SCAN", "program": "dft", "known_error": "On alloys and other crystals with few anions or none in our tests, it missed measured formation enthalpies by 0.05 eV per atom and volumes by 1.5% on average. Its competing phases and elements may have used any of our builds. Put on one zero, their energies agreed within 0.13 meV per atom in nine of ten, but about one magnetic run in fifty ended in another state."}, "notes": ["A learned potential took the relaxation's first steps, and DFT finished it. No distortion of lower symmetry was looked for, except any that an order of spins or orbitals brings, so the crystal may be unstable against one.", "The hull is built from a list of measured and predicted phases of these elements, in the same method. Most of those were relaxed by a learned potential and then loosely by DFT, which in a few left the potential's cell as it was.", "In our tests the cohesive energies of 22 transition metals missed by 0.4 eV per atom on average, and a compound carries its elements' errors in proportion.", "The states at the Fermi level are averaged over about 0.1 eV.", "A label such as B1 counts that element's sites, in the structure's order.", "The formation energy is relative to hcp Y (ferromagnetic in r²SCAN, unlike the real metal; the moments lower that metal by about 40 meV per Y atom), ferromagnetic fcc Co (lower in r²SCAN than its usual form) and α-rhombohedral B.", "Our list of phases has no other structure of this formula, so none was compared.", "r²SCAN puts the magnetic metals Cr, Fe and Co too low in energy beside many of their compounds, so one that has been made can seem unstable, most of all where that element is among its competing phases. In our tests, the formation energies of CoSb, Co₂P, Zr₂Co, HfCo₂, FeGe, FeSi and Cr₃Si lay about 0.1 to 0.2 eV per atom above measured ones, but those of Pt's alloys with Cr or Fe (CrPt₃, FePt, FePt₃ and Fe₃Pt) lay about as far below."], "values": {"formation_energy_eV_per_atom": -0.454, "energy_above_hull_meV_per_atom": 40, "cohesive_energy_eV_per_atom": 6.09, "band_gap_eV": 0.0, "states_at_fermi_level_per_eV_per_atom": 0.26, "unenhanced_sommerfeld_coefficient_mJ_per_K2_per_mol_of_atoms": 0.61, "density_g_per_cm3": 5.72, "volume_Å3_per_atom": 8.77, "magnetic_order": "none", "dimensions_of_bonding": 3, "is_polar": false, "nearest_neighbours_Å": {"B–B": 1.7, "Co–B": 2.02, "Y–B": 2.69}, "neighbours": {"Y": "16 B (4 at 2.69, 8 at 2.77 and 4 at 2.89 Å), 2 Y at 3.13 Å and 4 Co at 3.20 Å", "Co": "10 B (2 at 2.02, 4 at 2.15 and 4 at 2.22 Å), 1 Co at 2.61 Å and 2 Y at 3.20 Å [2 more Co at 3.13 Å]", "B1": "3 B (2 at 1.70 and 1 at 1.78 Å), 4 Co at 2.22 Å and 2 Y at 2.69 Å", "B2": "3 B (1 at 1.70 and 2 at 1.81 Å), 3 Co (1 at 2.02 and 2 at 2.15 Å) and 3 Y (2 at 2.77 and 1 at 2.89 Å)"}, "lowest_mixture_of_other_formulas": [{"formula": "Y2CoB10", "space_group": "Pbam", "share_of_atoms": 0.481, "formation_energy_eV_per_atom": -0.573, "structure_is_from": "Alexandria"}, {"formula": "CoB", "space_group": "Pnma", "share_of_atoms": 0.296, "formation_energy_eV_per_atom": -0.287, "structure_is_from": "the Materials Project"}, {"formula": "YCoB4", "space_group": "Pbam", "share_of_atoms": 0.222, "formation_energy_eV_per_atom": -0.596, "structure_is_from": "the Materials Project"}], "energy_above_that_mixture_meV_per_atom": 40}, "structure": {"cell": {"a": 3.128, "b": 6.147, "c": 8.206}, "sites": [["Y", "2a", 0, 0, 0], ["Co", "4j", 0.5, 0, 0.3408], ["B", "4h", 0, 0.1448, 0.5], ["B", "8l", 0, 0.2354, 0.3048]], "relaxed_in": "r²SCAN", "before_relaxation": {"source": "a calculated one from the Open Quantum Materials Database", "space_group": "Immm", "cell": {"a": 3.146, "b": 6.151, "c": 8.236}, "sites": [["Y", "2a", 0, 0, 0], ["Co", "4j", 0.5, 0, 0.3409], ["B", "4h", 0, 0.1447, 0.5], ["B", "8l", 0, 0.2354, 0.3047]]}}, "notes_on_the_results": {"notes": ["The relaxed crystal is itself among the listed phases, one from OQMD.", "No lower state came from starting with parallel or opposed spins."]}, "run_times": {"relaxation_and_ground_state": ["The learned potential PET-OMat, first guess at the structure, which DFT may not use (9 atoms): 9 s on 4 vCPUs (AMD EPYC).", "r²SCAN single point, 8 runs (9 atoms): from 7 s (432 k-points, light settings) to 27 s (1,152 k-points) on 4 vCPUs, summing to 1.7 min.", "r²SCAN single point, 4 runs (18 atoms, spin-polarised, light settings): from 9 s (216 k-points) to 12 s (288 k-points) on 16 vCPUs (AMD EPYC), summing to 42 s.", "r²SCAN relaxation (9 atoms, 576 k-points, 7 steps): 20 s on 4 vCPUs (Intel Xeon 6975P-C).", "r²SCAN single point with band energies (9 atoms, 640 k-points, bands at 485 k-points): 16 s on 4 vCPUs (Intel Xeon).", "Together these used 21 vCPU-minutes."]}}